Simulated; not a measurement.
{"step": "HCN* → CN* + H*", "face": "Co(0001)", "about": "Part of a network of reactions for the thermal atomic layer deposition of Co on itself. The slab was cut from the crystal at rev-vdW-DF2's lattice (a = 2.478, c = 4.003 Å), and is 6.0 Å thick, with its lowest 50% of atoms held. It's a magnet in rev-vdW-DF2, with up to 1.7 μB on an atom, and the learned potentials that proposed its structures take no spin. In rev-vdW-DF2's tests of this slab with Cl, CO and an adatom, a finer k-mesh than the energies' moved an energy of adsorption by up to 0.02 eV (1.2%), a wider cell (where the site was the same) by 0.01 eV (0.7%), and more held layers by 0.02 eV (0.9%), where the percentages are of those energies' mean size. r²SCAN+rVV10 makes the clean slab a stronger magnet than rev-vdW-DF2 does (1.80 μB an atom against 1.67), and can stand apart on it: counted from CH₄ and H₂, it puts a C atom 0.67 eV higher, against at most 0.13 on the pure metals without spin.", "method": "Plane-wave PAW DFT in our DFT code. rev-vdW-DF2 made the structures and vibrations, from starts that learned potentials proposed, and r²SCAN+rVV10, optB88-vdW and RPBE are single points on those structures. optB88-vdW is close kin to rev-vdW-DF2, so their agreement shows little, and RPBE has no dispersion, so it binds large fragments too weakly. A star marks what is adsorbed. Each fragment is alone in its cell on a clean face, where a film that grows is crowded and rough. Energies are electronic, with no zero-point energy unless they say so. The slab is Co64, with its lowest 32 atoms held, in a cell of 0.85 nm² by 22.5 Å, with a dipole correction. Its k-mesh is 2×2 shifted for structures and 3×3 shifted for energies, which are extrapolated from a Gaussian smearing of 0.2 eV. Each energy had a search for lower electronic states. rev-vdW-DF2's also tested for a magnet, and the other methods have spin only where it found one. Wavenumbers are with the slab held still, so by the reduced mass the stretch of a bond to one of its atoms is too low, by up to about half where that atom is much the lighter. Reactants and products are each at their lowest found, and apart, from runs that aren't among those timed here. Free molecules and solids were relaxed in rev-vdW-DF2 too, in cells and meshes of their own, and each method has one cutoff for them and the slab. Atoms count as bonded within 1.22 times the sum of their covalent radii plus 0.1 Å, and hollows of different stacking aren't told apart.", "search": "The learned potential PET-MAD began 18 scans and 40 guesses with the bonds half made, and refined the lowest, which it also tried at 24 other places. Another learned potential climbed from 32 copies of the lowest tops. DFT tried 3 of the lowest paths, and a lower one may exist. Moves between sites and conformers are taken to be faster than the step. One calculator jumped between all these structures, which is the likely cause of any warning on its trajectory's energy.", "known_errors": ["Against 15 barriers of small molecules on Ru, Rh, Ir and NiAl, derived from measurements (three are those of functionals that match molecular beams, one of them RPBE), the mean absolute error was 0.41 eV (46% of the mean size) in rev-vdW-DF2, 0.50 (55%) in r²SCAN+rVV10, 0.35 (39%) in optB88-vdW and 0.16 (18%) in RPBE. On average rev-vdW-DF2 put the 7 from the gas 0.56 eV (77%) too low, the 5 splittings on the surface 0.29 eV (31%) too low and the 3 recombinations 0.28 eV (22%) too high. In rev-vdW-DF2, 29 differences between them of over 0.2 eV (0.87 on average) were 58% off, and 86% had the right sign. So rev-vdW-DF2 missed our pass mark (0.2 eV and 25%, with differences under 50% off and 85% right in sign). RPBE met it. Trends between faces are barely tested. No measured case had a halogen, a precursor or a large ligand, or was on Mo or a silicide.", "A random 162 steps were searched again on PET-MAD alone, about three times as hard and from another seed. In rev-vdW-DF2 its top was over 0.1 eV lower (about 14% of a typical barrier) in 24, and that much higher in 11. Only 10 of the lower ones were converged saddles that lead to the products, and those were at most 0.5 eV lower.", "As a test of the program alone, VASP made r²SCAN+rVV10 single points on the same structures for 1099 steps of smaller fragments without spin. Its barriers differed from our DFT code's by a mean 0.004 eV (0.6% of their mean size), and by at most 0.03."], "outcome": "The top is a saddle that was converged on DFT's forces, with a negative curvature along its mode. DFT relaxations from its two sides gave the structures before and after it. Those could stop at 0.05 eV/Å, so either may be a shelf and no true minimum.", "top_above_the_reactants_eV": {"rev-vdW-DF2": 0.93, "r²SCAN+rVV10": 1.03, "optB88-vdW": 0.94, "RPBE": 0.95, "range": "0.10 eV, 10% of their mean size (0.10 eV without RPBE)"}, "top_above_the_free_molecule_eV": {"rev-vdW-DF2": -0.98, "r²SCAN+rVV10": -1.05, "optB88-vdW": -0.81, "RPBE": -0.06, "range": "0.99 eV, 137% of their mean size (0.24 eV without RPBE)", "signs": "agree"}, "reaction_energy_eV": {"rev-vdW-DF2": 0.03, "r²SCAN+rVV10": -0.04, "optB88-vdW": 0.03, "RPBE": 0.04, "range": "0.08 eV, of values near zero (0.07 eV without RPBE)", "signs": "differ, but only by RPBE's"}, "rates": {"about": "By transition-state theory, at kT/h over the highest in free energy of the top and the two sides, with no tunnelling, diffusion or count of equivalent paths. Where two fragments meet, a constant is per site, and is to be multiplied by both coverages. The adsorbate's atoms vibrate harmonically on a rigid slab, with imaginary modes and those under 50 cm⁻¹ raised to that, which understates the entropy of what is loosely bound.", "°C": [200, 300, 400], "forward": {"rev-vdW-DF2_zero_point_change_to_the_top_eV": -0.15, "rev-vdW-DF2_prefactor_over_the_top_at_300_°C_per_s": "2.4e+13", "log10_rate_constant_per_s": {"rev-vdW-DF2": [5.0, 6.6, 7.7], "r²SCAN+rVV10": [3.9, 5.7, 6.9], "optB88-vdW": [4.9, 6.4, 7.5], "RPBE": [4.8, 6.4, 7.5], "range": [1.1, 0.9, 0.8], "range_without_RPBE": [1.1, 0.9, 0.8]}}, "backward": {"rev-vdW-DF2_zero_point_change_to_the_top_eV": -0.05, "rev-vdW-DF2_prefactor_over_the_top_at_300_°C_per_s": "2.1e+13", "log10_rate_constant_per_s": {"rev-vdW-DF2": [4.2, 5.9, 7.1], "r²SCAN+rVV10": [2.4, 4.4, 5.7], "optB88-vdW": [4.0, 5.7, 6.9], "RPBE": [4.0, 5.7, 6.9], "range": [1.8, 1.5, 1.4], "range_without_RPBE": [1.8, 1.5, 1.4]}}, "from_the_gas": {"about": "Of an ideal gas that is trapped at every collision, and then either leaves or takes this step, on 15 sites a nm².", "collisions_per_site_and_s_at_10_Pa": [16000.0, 14000.0, 13000.0], "log10_chance_per_collision": {"rev-vdW-DF2": [0.0, 0.0, 0.0], "r²SCAN+rVV10": [0.0, 0.0, 0.0], "optB88-vdW": [0.0, 0.0, 0.0], "RPBE": [-1.7, -1.9, -2.0], "range": [1.7, 1.9, 2.0], "range_without_RPBE": [0.0, 0.0, 0.0]}}}, "in_rev-vdW-DF2": {"apart": {"HCN*": "C to 3 Co; N to 3 Co", "CN*": "C to 3 Co; N to 3 Co", "H*": "H to 3 Co"}, "along_the_path": {"before": {"eV_against_the_top_on_the_structures_mesh": -0.88, "parting_C1–H2_Å": 1.1, "bonded": "C to 3 Co; N to 3 Co"}, "top": {"eV_against_the_top_on_the_structures_mesh": 0.0, "parting_C1–H2_Å": 1.6, "bonded": "C to 3 Co; H to 1 Co; N to 3 Co"}, "after": {"eV_against_the_top_on_the_structures_mesh": -0.87, "parting_C1–H2_Å": 3.0, "bonded": "C to 3 Co; H to 3 Co; N to 3 Co"}}, "at_the_top": {"bonds_to_the_slab_Å": {"C1–Co(s)": [1.78, 1.96, 1.98], "H2–Co(s)": [1.54], "N3–Co(s)": [2.13, 2.14, 2.14]}, "own_bonds_Å": {"C1–N3": 1.26}, "bader_charge_e": -0.87, "bader_charges_e": {"C1": 0.26, "H2": -0.01, "N3": -1.13}, "work_function_eV": {"clean": 5.21, "with_it": 5.21}, "d_band_centre_of_the_bonded_atoms_when_clean_eV": -1.39, "moment_of_the_cell_μB": {"clean": 106.89, "with_it": 105.39}, "largest_move_of_a_slab_atom_Å": 0.18, "wavenumbers_cm-1": "850i 173 224 247 374 384 524 1515 1759", "structure_Å": "C1 0.00 0.00 1.20; H2 -1.26 -0.84 1.71; N3 1.06 0.59 1.56; Co(s) -1.26 -0.74 0.17; Co(s) 1.33 -0.81 -0.02; Co(s) -0.03 1.54 -0.02; Co(s) 2.44 1.40 0.15"}}, "notes": ["No barrier was sought between the gas and its adsorbed state."], "run_times": ["a search for a fragment's poses with the learned potential PET-MAD (67 atoms): 192 s on 16 vCPUs (Intel Xeon).", "a search for a step's saddles with the learned potential PET-MAD (67 atoms): 377 s on 16 vCPUs (AMD EPYC).", "rev-vdW-DF2 search for a saddle and its ends in our DFT code, with the learned potential PET-MAD choosing the steps, 2 runs (67 atoms): 1,220 to 1,267 s each on 16 vCPUs (Intel Xeon).", "rev-vdW-DF2 relaxation of a slab in our DFT code (64 atoms): 82 s on 16 vCPUs (Intel Xeon).", "rev-vdW-DF2 single point on a slab in our DFT code, with a search for lower electronic states, 3 runs (64 to 67 atoms): 138 to 324 s each on 16 vCPUs (Intel Xeon).", "r²SCAN+rVV10 single point on a slab in our DFT code, with a search for lower electronic states, 2 runs (64 to 67 atoms): 241 to 430 s each on 16 vCPUs (AMD EPYC).", "optB88-vdW single point on a slab in our DFT code, with a search for lower electronic states, 2 runs (64 to 67 atoms): 152 to 277 s each on 16 vCPUs (AMD EPYC, Intel Xeon).", "RPBE single point on a slab in our DFT code, with a search for lower electronic states, 2 runs (64 to 67 atoms): 113 to 124 s each on 16 vCPUs (AMD EPYC).", "searches for saddles and their ends with a learned potential, and not DFT (67 atoms): 15 s on one shared H100.", "rev-vdW-DF2 force constants of an adsorbate by finite differences in our DFT code (67 atoms): 551 s on 16 vCPUs (Intel Xeon)."]}